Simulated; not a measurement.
{"formula": "MnPt3", "space_group": "P6_3/mmc", "property": "optical response and colour of a metal", "method": {"name": "r²SCAN", "program": "dft", "known_error": "In our tests on 21 metals, its reflectance near 633 nm missed the measured one by 4 percentage points in the median, but by 19 to 28 in copper, TiN and AuAl₂, and in an earlier test by 38 in VN."}, "notes": ["The spectrum is that of independent particles, without local fields or spin–orbit coupling. The free electrons' damping isn't calculated, but taken as 0.1 eV. The transitions between bands are smeared by 0.1 eV, and their lifetimes, which would smooth peaks and dips, are left out.", "A reflectance is a flat surface's at normal incidence, and the colour is that of its mirror reflection in daylight. They and ε are means over polarisations. The film is free-standing and has that mean ε, and the sunlight is AM1.5G. The sphere is far smaller than the wavelength, and a value for a range is a mean over photon energy. The dip is the lowest clear local minimum from 390 to 750 nm, and its place is only rough.", "These are the figures of the magnetic order that is given, and can change much with that order. The plasma energy and colour can be far off if the moments are false.", "The lowest plasmon is taken as the first energy at which ε₁ rises through zero with an ε₂ under 2, or under 5 if that zero is sharp.", "The remaining notes are on the crystal's structure and ground state.", "r²SCAN can give a metal moments that are too large, or that the real one lacks, and can choose the wrong order."], "values": {"unscreened_plasma_energy_of_free_electrons_eV": 5.69, "least_unscreened_plasma_energy_over_polarisations_eV": 5.37, "polarisation_of_plasmon_and_onset": "along c", "lowest_plasmon_eV": null, "interband_onset_eV": null, "reflectance_percent": {"450 nm": 55, "550 nm": 58, "633 nm": 60, "650 nm": 61}, "permittivity_at_633_nm": {"ε1": -6.3, "ε2": 19}, "dip_in_reflectance": {"wavelength_nm": 420, "reflectance_percent": 53}, "interband_ε2": {"0.5 eV": 69, "0.75 eV": 42, "1 eV": 40, "1.25 eV": 38, "1.5 eV": 26, "2 eV": 19, "3 eV": 18, "5 eV": 6.3}, "plasmonic_quality_−ε1/ε2_at_633_nm": 0.32, "colour_CIELAB": {"L*": 81, "a*": 0, "b*": 3, "C*": 3}, "sunlight_absorbed_by_an_opaque_piece_percent": 34, "daylight_through_a_10_nm_film_percent": 23, "width_of_hyperbolic_range_eV": 0.0, "absorption_of_a_small_sphere_in_water_um2_per_um3": {"400 to 700 nm": 14, "700 to 1350 nm": 4.2}, "mean_interband_ε2_from_800_to_2500_nm": 40}, "structure": {"cell": {"a": 5.529, "c": 4.552}, "sites": [["Mn", "2c", "1/3", "2/3", 0.25], ["Pt", "6h", 0.8336, 0.6672, 0.25]], "relaxed_in": "r²SCAN", "starting_structure": "a calculated one from the Alexandria database"}, "ground_state": {"method": "r²SCAN", "program": "dft", "energy_above_hull_meV_per_atom": 72, "magnetic_order": "ferromagnetic"}, "notes_on_the_results": {"notes": ["The free electrons' plasma energy is 5.69 eV (5.4 across c and 6.3 along c). The plasmon is given for light polarised along c, where the crystal conducts best. That polarisation's ε₁ first rises through zero at 7.29 eV, but with an ε₂ of 3.2 that is too damped to count as a plasmon. With such a loss a zero counts only if its width is under a fifth of its energy, and this one's width is 5.67 eV. That polarisation has no plasmon up to 24 eV.", "For light polarised along c, the ε₂ of the transitions between bands is already over 1 at 0.3 eV, the lowest energy that is looked at, so no onset is given.", "At 633 nm, by axis, ε is −1.4 + 19i across c and −16 + 21i along c. Depending on the polarisation, it reflects 54% across c and 71% along c, a contrast of 17 points.", "The absorption of a small sphere of it in water has no strong, clear peak between 0.5 and 5 eV, but rises to 84 μm² per μm³ by 5 eV. The sphere's plasmon needs ε₁ near −3.5 and a small ε₂.", "From 2.05 eV to 2.71 eV, ε₁ is negative for one polarisation and positive for another, and that is the widest of several such stretches. But to count as hyperbolic it has to be larger in size than ε₂ in both, and no such range is 0.05 eV wide. Within that stretch it comes nearest at 2.32 eV, where ε is 1.9 + 21i across c and −11 + 15i along c.", "The remaining notes are on the crystal's structure and ground state.", "The crystal lies 72 meV per atom above another structure of this formula, a measured one (COD 1523341) in space group Pm-3m."]}, "run_times": {"this_property": ["r²SCAN single point with independent-particle optics (8 atoms, 1,100 k-points, 154 bands, k·p interpolation between the k-points, spin-polarised): 3.5 min on 4 vCPUs (AMD EPYC)."]}}